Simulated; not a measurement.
{"subject": "Diffusion of S in place of Si, with one Si vacancy, along the coincidence interface of Si-terminated CoSi2(111) with N-terminated wurtzite AlN(000-1)", "series": ["Vacancies, alone or with a guest, diffusing along the coincidence interface of Si-terminated CoSi2(111) with N-terminated wurtzite AlN(000-1), in which the moving element changes", "Diffusion of S in place of Si, with one Si vacancy, along interfaces of CoSi2 (fluorite), in which the liner or cap changes"], "method": "Plane-wave PAW r²SCAN, at a cutoff of 510 eV, with no spin–orbit coupling, zero-point energy, tunnelling or entropy. The periodic cell has 212 sites and one defect, 11.3 Å from its images. Its size is fixed, as are the atoms at its second interface, 12.4 Å away through the CoSi2 and 10.2 Å on the other side. The perfect crystal's cell has 96 sites, and meshes that are about as dense. A learned potential proposed the defect's forms and the hops between them, some of several atoms at once, from 4.5 Å into the CoSi2, where heights are negative, to 1.0 Å beyond the interface. The guest wasn't tried on the sites of the AlN or inside that, where it may lie lower. An optimiser of ours then relaxed on r²SCAN's forces the forms that might be lowest, and the forms and saddles of the lowest routes, aiming at 0.03 eV/Å, on 4 k-points and with a Gaussian smearing of 0.25 eV. Those runs had no spin. It passed by those of the host's hops that the potential, corrected by the case's DFT results, put about 0.3 eV or more under their route's top. For some lesser hop it found only a path that stays under the route's top, and no saddle. Hops in which atoms pass from site to site in a ring round the cell, or that take an antisite about half its width from the rest of the defect, were left out. Each relaxed hop was traced from end to end, in steps that move no atom by more than about 1 Å, so a short one may have no points but its ends and its top. No frequencies were calculated. Each energy is a single point on 25 k-points, with a search for lower electronic states, extrapolated from a smearing of 0.15 eV. There the program solves a few k-points and interpolates to the rest, and the search's trials take a coarser mesh. The other methods are such single points on r²SCAN's deciding structures, on 25 k-points, scaled to their own volume of CoSi2: PBEsol (480 eV, lengths × 0.9993) and RPBE (480 eV, lengths × 1.0144). Lengths, charges and moments are r²SCAN's. A route is a chain of hops that carries S on without end, at least partly along the named direction, and its migration barrier is its highest point over that defect's lowest form. A guest and its vacancy or extra atom travel together, within about half the cell's width, so routes on which they part are left out. Of the host's atoms only Si was sent from site to site, so forms and routes with antisites weren't sought, though any that turned up count. They could raise or lower the barrier. Each migration barrier counts from the lowest state in its own cell, so where the interface binds the mover it can have a higher one than the crystal and still carry more.", "known_errors": "In random cases without a gap, a second search, twice as hard and on another potential, changed the easiest direction's value by 0.03 eV on average (2% of the mean value), and by over 0.1 eV in 4 of 32, and the other direction's by 0.02 eV on average (1% of the mean value), and by over 0.1 eV in 3 of 32. In tests, mostly of metals' grain boundaries, a new search in a cell of about twice the area changed the easiest direction's value by 0.15 eV on average (8% of the mean value), and by over 0.1 eV in 7 of 12, and the other direction's by 0.13 eV on average (6% of the mean value), and by over 0.1 eV in 3 of 11. One ordered boundary or interface at 0 K isn't a real one, which is more disordered and has many routes. ", "lab_check": "This sort missed its lab check, of activation energies along wires' interfaces. Differences between liners or caps were off by 0.39 eV, or 128% of their measured size. Real liners and caps are often amorphous, and ours are crystals.", "clean_interface": {"method": "r²SCAN", "surface_cells_of_wire_and_partner": [9, 13], "angle_between_their_shortest_lattice_vectors_deg": 13.9, "wire_strain_percent": 0, "partner_principal_strains_percent": [0.7, 0.7], "wire_thickness_A": 12.4, "partner_thickness_A": 10.2, "wire_atoms_in_a_full_layer": 27, "wire_atoms_added_at_the_interface": 0, "wires_outer_layers": [{"atoms": 27, "spacing_from_the_partners_first_layer_A": 2.49}], "pairs_across_the_interface": {"Co-Al": {"shortest_A": 2.85, "within_2.96_A": {"pairs_per_nm2": 0.9, "mean_A": 2.85}}, "Co-N": {"shortest_A": 2.1, "within_2.36_A": {"pairs_per_nm2": 2.7, "mean_A": 2.16}}, "Si-Al": {"shortest_A": 2.71, "within_2.78_A": {"pairs_per_nm2": 5.4, "mean_A": 2.74}}, "Si-N": {"shortest_A": 1.81, "within_2.18_A": {"pairs_per_nm2": 9.1, "mean_A": 1.85}}}, "a_layer_of_the_wire": "It has 3 planes, over which its values are means. The outermost plane is 1.77 Å from the partner's first layer.", "work_of_separation_J_m2": 3.28, "work_of_adhesion_against_a_perfect_face_J_m2": 3.28, "work_of_parting_one_layer_within_the_wire_J_m2": 2.78, "found_by": "learned potentials' searches over translations and the number of the wire's formula units, with the lowest forms relaxed in r²SCAN. The orientation and termination were chosen, and the interface was kept sharp."}, "doubts": ["Some of these results are doubtful; see the notes after them."], "in_the_perfect_crystal": [{"defect": "S in place of Si, with one Si vacancy", "searched": {"PET-MAD": {"starts": 97, "forms": 7, "paths": 15}, "r²SCAN": {"forms": 2, "paths": 2}}, "forms": [{"form": "A", "S": {"neighbours_A": {"Co": [2.19, 2.19, 2.21, 2.21], "Si": [2.73, 2.73, 2.73, 2.73, 2.81]}, "next_atom_beyond_those_A": 3.69, "Voronoi_volume_A3": 13.9, "from_the_nearest_Si_site_A": 0.05, "Bader_charge_e": -0.68}, "emptiest_Si_site_before_it_was_emptied": {"neighbours_A": {"Co": [2.3, 2.3, 2.3, 2.3], "Si": [2.66, 2.66, 2.66, 2.66, 2.66, 2.66]}, "next_atom_beyond_those_A": 3.76, "Voronoi_volume_A3": 13.5}, "nearest_atom_to_that_site_now_A": 2.16, "S_to_that_A": 2.61, "over_the_lowest_form_eV": {"r²SCAN": 0.0}}], "main_hops": [{"hop": 1, "between_forms": ["A", "one that isn't listed"], "atoms_that_move_A": [["Si", 2.75]], "Si_at_the_top": {"neighbours_A": {"Co": [2.13, 2.15]}, "next_atom_beyond_those_A": 2.55, "Voronoi_volume_A3": 15.5, "Bader_charge_e": 0.75}, "top_over_the_lowest_form_eV": {"r²SCAN": 2.04}}, {"hop": 2, "between_forms": ["A", "A"], "atoms_that_move_A": [["S", 2.56]], "S_at_the_top": {"neighbours_A": {"Co": [2.11, 2.11]}, "next_atom_beyond_those_A": 2.46, "Voronoi_volume_A3": 15.0, "Bader_charge_e": -0.64}, "top_over_its_two_ends_eV": {"r²SCAN": [2.08, 2.08]}, "top_over_the_lowest_form_eV": {"r²SCAN": 2.08}}], "lowest_route_in_any_direction": {"hops_in_a_repeat": 6, "repeat_A": 3.76, "highest_hop": 2, "migration_barrier_eV": {"r²SCAN": 2.08, "PBEsol": 1.86, "RPBE": 1.73}}}], "at_the_interface": [{"defect": "S in place of Si, with one Si vacancy", "searched": {"PET-MAD": {"starts": 690, "forms": 509, "paths": 559}, "r²SCAN": {"forms": 39, "paths": 20, "further_tops_looked_at": 29}}, "forms": [{"form": "A", "S": {"height_A": -3.47, "neighbours_A": {"Co": [2.24, 2.28, 2.31, 2.37]}, "next_atom_beyond_those_A": 2.65, "Voronoi_volume_A3": 15.1, "from_the_nearest_Si_site_A": 0.59, "Bader_charge_e": -0.67, "moment_muB": -0.0}, "emptiest_Si_site_before_it_was_emptied": {"height_A": -0.78, "neighbours_A": {"N": [1.84]}, "next_atom_beyond_those_A": 2.23, "Voronoi_volume_A3": 12.0}, "nearest_atom_to_that_site_now_A": 1.51, "S_to_that_A": 3.21, "host_atoms_well_off_their_sites": 1, "over_the_lowest_form_eV": {"r²SCAN": 0.0}}, {"form": "B", "S": {"height_A": -2.0, "neighbours_A": {"Co": [2.25, 2.32, 2.44], "Si": [2.27, 2.45]}, "next_atom_beyond_those_A": 3.07, "Voronoi_volume_A3": 15.3, "from_the_nearest_Si_site_A": 0.82, "Bader_charge_e": -1.03}, "emptiest_Si_site_before_it_was_emptied": {"height_A": -0.78, "neighbours_A": {"N": [1.84]}, "next_atom_beyond_those_A": 2.23, "Voronoi_volume_A3": 12.0}, "nearest_atom_to_that_site_now_A": 1.56, "S_to_that_A": 1.82, "over_the_lowest_form_eV": {"r²SCAN": 0.05}}, {"form": "C", "S": {"height_A": -2.06, "neighbours_A": {"Co": [2.15, 2.2, 2.26], "Si": [2.33, 2.52]}, "next_atom_beyond_those_A": 2.75, "Voronoi_volume_A3": 14.1, "from_the_nearest_Si_site_A": 1.17, "Bader_charge_e": -0.88, "moment_muB": 0.03}, "emptiest_Si_site_before_it_was_emptied": {"height_A": -2.52, "neighbours_A": {"Co": [2.22, 2.22, 2.26, 2.28], "Si": [2.42, 2.5, 2.51, 2.55, 2.55]}, "next_atom_beyond_those_A": 3.29, "Voronoi_volume_A3": 11.9}, "nearest_atom_to_that_site_now_A": 1.89, "S_to_that_A": 2.1, "host_atoms_well_off_their_sites": 1, "over_the_lowest_form_eV": {"r²SCAN": 1.51}}, {"form": "D", "S": {"height_A": -2.5, "neighbours_A": {"Co": [2.15, 2.17, 2.22, 2.23], "Si": [2.37, 2.59, 2.67, 2.73]}, "next_atom_beyond_those_A": 3.25, "Voronoi_volume_A3": 13.1, "from_the_nearest_Si_site_A": 0.19, "Bader_charge_e": -0.72, "moment_muB": 0.0}, "emptiest_Si_site_before_it_was_emptied": {"height_A": -2.27, "neighbours_A": {"Co": [2.23, 2.3, 2.31, 2.42], "Si": [2.35, 2.48, 2.48, 2.56, 2.89]}, "next_atom_beyond_those_A": 3.42, "Voronoi_volume_A3": 12.7}, "nearest_atom_to_that_site_now_A": 1.55, "S_to_that_A": 3.68, "host_atoms_well_off_their_sites": 1, "over_the_lowest_form_eV": {"r²SCAN": 1.6}}, {"form": "E", "S": {"height_A": -1.25, "neighbours_A": {"Co": [2.2, 2.25, 2.38], "Si": [2.28, 2.59], "Al": [2.74]}, "next_atom_beyond_those_A": 2.82, "Voronoi_volume_A3": 14.3, "from_the_nearest_Si_site_A": 0.59, "Bader_charge_e": -0.96, "moment_muB": -0.0}, "emptiest_Si_site_before_it_was_emptied": {"height_A": -2.43, "neighbours_A": {"Co": [2.28, 2.28, 2.33, 2.33], "Si": [2.43, 2.47, 2.61, 2.69]}, "next_atom_beyond_those_A": 3.06, "Voronoi_volume_A3": 13.3}, "nearest_atom_to_that_site_now_A": 1.97, "S_to_that_A": 2.71, "over_the_lowest_form_eV": {"r²SCAN": 1.64}}, {"form": "F", "S": {"height_A": -1.22, "neighbours_A": {"Co": [2.23, 2.25, 2.4], "Si": [2.32, 2.62], "Al": [2.76]}, "next_atom_beyond_those_A": 2.81, "Voronoi_volume_A3": 14.3, "from_the_nearest_Si_site_A": 0.55, "Bader_charge_e": -0.89, "moment_muB": -0.01}, "emptiest_Si_site_before_it_was_emptied": {"height_A": -3.83, "neighbours_A": {"Co": [2.26, 2.29, 2.31, 2.59], "Si": [2.47, 2.56, 2.67, 2.71, 2.75, 2.8]}, "next_atom_beyond_those_A": 3.64, "Voronoi_volume_A3": 13.7}, "nearest_atom_to_that_site_now_A": 2.21, "S_to_that_A": 3.58, "over_the_lowest_form_eV": {"r²SCAN": 2.4}}], "main_hops": [{"hop": 1, "between_forms": ["C", "D"], "atoms_that_move_A": [["S", 2.02], ["Si", 0.81]], "S_at_the_top": {"height_A": -2.16, "neighbours_A": {"Co": [2.09, 2.15], "Si": [2.16]}, "next_atom_beyond_those_A": 2.61, "Voronoi_volume_A3": 14.6, "Bader_charge_e": -0.91, "moment_muB": 0.02}, "top_over_its_two_ends_eV": {"r²SCAN": [1.28, 1.18]}, "top_over_the_lowest_form_eV": {"r²SCAN": 2.78}}, {"hop": 2, "between_forms": ["F", "E"], "atoms_that_move_A": [["Si", 2.29]], "Si_at_the_top": {"height_A": -2.93, "neighbours_A": {"Co": [2.18, 2.18]}, "next_atom_beyond_those_A": 2.45, "Voronoi_volume_A3": 15.2, "Bader_charge_e": 0.59, "moment_muB": -0.0}, "top_over_its_two_ends_eV": {"r²SCAN": [0.66, 1.43]}, "top_over_the_lowest_form_eV": {"r²SCAN": 3.07}}], "lowest_route_along_[-101]": {"hops_in_a_repeat": 36, "repeat_A": {"[-101]": 5.64, "[1-21]": 9.76}, "highest_hop": 2, "migration_barrier_eV": {"r²SCAN": 3.07, "PBEsol": 2.93, "RPBE": 2.59}}, "lowest_route_along_[1-21]": {"hops_in_a_repeat": 36, "repeat_A": {"[-101]": 5.64, "[1-21]": 9.76}, "highest_hop": 2, "migration_barrier_eV": {"r²SCAN": 3.07, "PBEsol": 2.93, "RPBE": 2.59}}}], "result": {"in the perfect crystal": {"migration_barrier_eV": {"r²SCAN": 2.08, "PBEsol": 1.86, "RPBE": 1.73}}, "along [-101]": {"migration_barrier_eV": {"r²SCAN": 3.07, "PBEsol": 2.93, "RPBE": 2.59}}, "along [1-21]": {"migration_barrier_eV": {"r²SCAN": 3.07, "PBEsol": 2.93, "RPBE": 2.59}}, "segregation_energy_eV_negative_if_bound": {"r²SCAN": -2.1, "PBEsol": -1.95, "RPBE": -1.84}, "easiest_top_over_the_lowest_state_in_the_perfect_crystal_eV": {"r²SCAN": 0.97, "PBEsol": 0.98, "RPBE": 0.75}, "easiest_direction_less_the_perfect_crystal_eV": {"r²SCAN": 0.99, "PBEsol": 1.06, "RPBE": 0.86}, "agreement": "The methods agree on the sign. In r²SCAN, PBEsol and RPBE the migration barrier is higher along the interface. They span 0.20 eV, or 19% of the largest.", "with_the_segregation_energy_counted": {"about": "That difference plus the segregation energy is the change in the activation energy of the flux that this defect carries, while it's dilute and in equilibrium with the perfect crystal. A strongly bound one soon fills its sites, and then gains less. Another defect may carry more.", "easiest_direction_less_the_perfect_crystal_eV": {"r²SCAN": -1.12, "PBEsol": -0.89, "RPBE": -0.98}, "agreement": "The methods agree on the sign. In r²SCAN, PBEsol and RPBE that flux has a lower activation energy along the interface. They span 0.23 eV, or 21% of the largest."}, "log10_rates": {"about": "The common logarithm of (kT/h) exp(−E/kT), per second, with that migration barrier as E. The prefactor is assumed, and entropies and correlation are left out, so it may be off by a few powers of ten. It's for a defect that is already there.", "at_100_C": {"easiest direction": {"r²SCAN": -28.6, "PBEsol": -26.7, "RPBE": -22.1, "spread": 6.5}, "perfect crystal": {"r²SCAN": -15.2, "PBEsol": -12.2, "RPBE": -10.5, "spread": 4.7}}, "at_400_C": {"easiest direction": {"r²SCAN": -9.8, "PBEsol": -8.8, "RPBE": -6.2, "spread": 3.6}, "perfect crystal": {"r²SCAN": -2.4, "PBEsol": -0.8, "RPBE": 0.2, "spread": 2.6}}}}, "structures": {"of": "S in place of Si, with one Si vacancy, at the interface, relaxed in r²SCAN", "cell_A": [[11.2757, 0.0, 0.0], [-5.6379, 9.765, 0.0], [-1.1469, 0.1713, 22.6088]], "interface_at_z_A": 11.3, "symbols": "Co Co Co Co Co Co Co Co Co N N N N N N N N N N N N N Al Al Al Al Al Al Al Al Al Al Al Al Al Si Si Si Si Si Si Si Si Si Si Si Si Si Si Si Si Si Si Co Co Co Co Co Co Co Co Co Co Co Co Co Co Co Co Co Co Co Co Co Co Co Co Co Co Co N N N N N N N N N N N N N Al Al Al Al Al Al Al Al Al Al Al Al Al N N N N N N N N N N N N N Al Al Al Al Al Al Al Al Al Al Al Al Al N N N N N N N N N N N N N Al Al Al Al Al Al Al Al Al Al Al Al Al Si Si Si Si Si Si Si Si Si Si Si Si Si Si Si Si Si Si Si Si Si Si Si Si Si Si Si Si Si Si Si Si Si Si Si Si Si Si Si Si Si Si Si Si Si Si Si Si Si Si Si Si S", "lowest_form_A": [[3.28, 9.76, 0.37], [6.97, 3.29, 0.58], [5.11, 6.55, 0.4], [1.34, 0.04, 0.41], [-0.55, 3.27, 0.43], [-2.42, 6.64, 0.38], [5.09, 0.06, 0.42], [3.14, 3.25, 0.44], [0.19, 6.72, 22.59], [-2.8, 5.92, 19.61], [-0.65, 3.71, 19.62], [0.18, 6.71, 19.48], [1.49, 1.47, 19.69], [2.35, 4.53, 19.62], [3.19, 7.51, 19.62], [-2.01, 8.93, 19.64], [4.49, 2.23, 19.63], [5.42, 5.24, 19.62], [-5.02, 8.21, 19.68], [0.99, 9.7, 19.61], [7.56, 2.94, 19.61], [9.72, 0.72, 19.68], [-3.3, 7.63, 20.3], [-1.04, 5.48, 20.21], [-0.27, 8.39, 20.2], [1.12, 3.25, 20.29], [1.86, 6.28, 20.2], [2.72, 9.28, 20.29], [3.26, 0.92, 20.27], [4.09, 4.0, 20.19], [4.89, 6.96, 20.27], [0.18, 0.21, 20.4], [6.23, 1.71, 20.18], [7.14, 4.7, 20.18], [-1.97, 2.52, 20.27], [-1.66, 1.29, 22.55], [-3.59, 4.56, 22.59], [-5.46, 7.83, 22.55], [2.06, 1.28, 22.57], [0.18, 4.5, 22.49], [-1.71, 7.85, 22.47], [5.85, 1.31, 22.58], [3.94, 4.51, 22.59], [2.11, 7.81, 22.47], [8.86, 2.17, 1.31], [6.99, 5.48, 1.27], [5.12, 8.71, 1.32], [1.3, 2.18, 1.35], [-0.53, 5.49, 1.17], [-2.42, 8.76, 1.32], [5.07, 2.21, 1.34], [3.2, 5.46, 1.18], [1.36, 8.71, 1.2], [5.09, 8.74, 3.59], [8.85, 2.16, 3.62], [6.98, 5.48, 3.53], [-2.4, 8.72, 3.58], [1.35, 2.17, 3.63], [-0.51, 5.49, 3.46], [1.34, 8.72, 3.47], [5.09, 2.19, 3.62], [3.21, 5.48, 3.45], [-4.3, 7.72, 6.64], [-0.55, 1.14, 6.87], [-2.43, 4.43, 6.51], [-0.46, 7.68, 6.76], [3.28, 1.03, 6.9], [1.39, 4.38, 6.57], [3.17, 7.63, 6.64], [6.91, 1.0, 6.98], [5.1, 4.43, 6.64], [-2.56, 6.19, 9.35], [-4.77, 9.46, 10.29], [-0.49, 3.06, 9.3], [1.66, 6.04, 10.05], [-0.6, 9.19, 10.1], [3.31, 2.6, 9.4], [5.16, 5.85, 9.23], [3.46, 9.34, 10.07], [7.12, 2.66, 9.24], [-3.15, 7.74, 12.25], [-1.04, 5.35, 12.07], [-0.27, 8.53, 12.14], [1.08, 3.03, 12.14], [1.87, 6.22, 12.12], [2.79, 9.25, 12.14], [3.19, 0.94, 12.38], [3.97, 4.13, 12.14], [4.96, 7.1, 12.21], [0.25, 0.17, 12.3], [6.04, 1.79, 12.15], [7.07, 4.76, 12.06], [9.19, 2.37, 12.12], [-2.8, 5.93, 12.64], [-0.69, 3.58, 12.66], [0.18, 6.78, 12.62], [1.47, 1.37, 12.94], [2.22, 4.5, 12.75], [3.14, 7.51, 12.68], [-1.89, 8.99, 12.9], [4.38, 2.33, 12.82], [5.34, 5.31, 12.7], [-4.93, 8.25, 12.83], [1.04, 9.74, 12.63], [7.46, 2.97, 12.65], [9.75, 0.62, 12.73], [-2.85, 5.94, 14.57], [-0.69, 3.67, 14.57], [0.15, 6.73, 14.58], [1.47, 1.45, 14.78], [2.3, 4.46, 14.64], [3.2, 7.48, 14.62], [-1.98, 8.98, 14.75], [4.47, 2.26, 14.69], [5.37, 5.23, 14.61], [-4.99, 8.2, 14.71], [1.04, 9.76, 14.59], [7.53, 2.97, 14.58], [9.73, 0.7, 14.65], [-3.27, 7.69, 15.27], [-1.12, 5.44, 15.16], [-0.23, 8.48, 15.21], [1.02, 3.21, 15.27], [1.89, 6.23, 15.18], [2.77, 9.24, 15.2], [3.21, 0.97, 15.32], [4.05, 4.01, 15.25], [4.93, 6.98, 15.23], [0.17, 0.19, 15.3], [6.23, 1.72, 15.21], [7.11, 4.72, 15.2], [-2.01, 2.44, 15.2], [-3.29, 7.69, 17.16], [-1.12, 5.44, 17.06], [-0.26, 8.47, 17.11], [1.05, 3.22, 17.16], [1.92, 6.23, 17.08], [2.77, 9.24, 17.12], [3.21, 0.96, 17.2], [4.07, 3.99, 17.15], [4.94, 6.98, 17.14], [0.17, 0.2, 17.19], [6.24, 1.72, 17.12], [7.12, 4.71, 17.11], [-1.99, 2.46, 17.12], [-2.83, 5.94, 17.71], [-0.69, 3.71, 17.72], [0.17, 6.71, 17.62], [1.47, 1.46, 17.78], [2.33, 4.5, 17.72], [3.2, 7.49, 17.71], [-1.99, 8.95, 17.73], [4.5, 2.23, 17.73], [5.39, 5.24, 17.72], [-5.03, 8.22, 17.77], [1.03, 9.72, 17.71], [7.55, 2.95, 17.71], [9.71, 0.71, 17.76], [1.35, 0.03, 2.79], [-0.54, 3.27, 2.81], [-2.42, 6.57, 2.75], [5.1, 0.05, 2.77], [3.21, 3.27, 2.8], [1.35, 6.56, 2.73], [8.87, 0.03, 2.75], [6.98, 3.28, 2.85], [5.11, 6.56, 2.76], [-0.53, 1.12, 4.44], [-2.4, 4.39, 4.24], [-4.3, 7.66, 4.32], [3.23, 1.1, 4.47], [1.35, 4.37, 4.29], [-0.52, 7.66, 4.37], [6.96, 1.08, 4.42], [5.09, 4.4, 4.31], [3.21, 7.64, 4.33], [-2.4, 8.72, 5.84], [1.38, 2.12, 5.93], [-0.48, 5.52, 5.78], [1.37, 8.7, 5.77], [5.1, 2.19, 5.86], [3.21, 5.48, 5.75], [5.07, 8.78, 5.89], [8.84, 2.11, 5.91], [6.97, 5.53, 5.78], [-4.28, 9.78, 7.68], [-0.53, 3.39, 7.13], [-2.4, 6.59, 7.19], [3.23, 3.26, 7.25], [1.38, 6.44, 7.55], [3.26, 9.65, 7.62], [7.0, 3.29, 7.13], [5.08, 6.61, 7.16], [-0.47, 7.19, 9.08], [3.11, 0.72, 10.58], [1.49, 4.15, 8.85], [3.26, 7.29, 8.92], [7.14, 0.4, 9.31], [5.2, 3.66, 8.82], [-4.42, 7.43, 8.9], [-0.58, 0.83, 9.11], [-2.42, 4.03, 8.79], [-2.78, 8.08, 10.5], [1.25, 2.33, 10.43], [-0.71, 5.14, 10.28], [5.48, 1.7, 10.4], [3.59, 4.6, 10.38], [5.03, 7.65, 10.51], [8.99, 2.03, 10.34], [7.0, 4.83, 10.21], [-0.64, 9.64, 7.84]], "top_of_the_easiest_route_A": [[3.28, 9.76, 0.37], [6.97, 3.29, 0.58], [5.11, 6.55, 0.4], [1.34, 0.04, 0.41], [-0.55, 3.27, 0.43], [-2.42, 6.64, 0.38], [5.09, 0.06, 0.42], [3.14, 3.25, 0.44], [0.19, 6.72, 22.59], [-2.8, 5.92, 19.61], [-0.65, 3.71, 19.62], [0.18, 6.71, 19.48], [1.49, 1.47, 19.69], [2.35, 4.53, 19.62], [3.19, 7.51, 19.62], [-2.01, 8.93, 19.64], [4.49, 2.23, 19.63], [5.42, 5.24, 19.62], [-5.02, 8.21, 19.68], [0.99, 9.7, 19.61], [7.56, 2.94, 19.61], [9.72, 0.72, 19.68], [-3.3, 7.63, 20.3], [-1.04, 5.48, 20.21], [-0.27, 8.39, 20.2], [1.12, 3.25, 20.29], [1.86, 6.28, 20.2], [2.72, 9.28, 20.29], [3.26, 0.92, 20.27], [4.09, 4.0, 20.19], [4.89, 6.96, 20.27], [0.18, 0.21, 20.4], [6.23, 1.71, 20.18], [7.14, 4.7, 20.18], [-1.97, 2.52, 20.27], [-1.66, 1.29, 22.55], [-3.59, 4.56, 22.59], [-5.46, 7.83, 22.55], [2.06, 1.28, 22.57], [0.18, 4.5, 22.49], [-1.71, 7.85, 22.47], [5.85, 1.31, 22.58], [3.94, 4.51, 22.59], [2.11, 7.81, 22.47], [8.86, 2.17, 1.31], [6.99, 5.48, 1.27], [5.12, 8.71, 1.32], [1.3, 2.18, 1.35], [-0.53, 5.49, 1.17], [-2.42, 8.76, 1.32], [5.07, 2.21, 1.34], [3.2, 5.46, 1.18], [1.36, 8.71, 1.2], [5.13, 8.73, 3.62], [8.88, 2.17, 3.57], [6.98, 5.5, 3.53], [-2.38, 8.72, 3.61], [1.34, 2.17, 3.64], [-0.5, 5.49, 3.4], [1.37, 8.73, 3.46], [5.07, 2.18, 3.63], [3.21, 5.48, 3.41], [-4.2, 7.67, 6.76], [-0.57, 1.14, 6.93], [-2.42, 4.41, 6.39], [-0.17, 7.51, 6.66], [3.18, 1.02, 6.91], [1.37, 4.48, 6.57], [3.17, 7.57, 6.58], [7.03, 1.12, 6.77], [5.06, 4.41, 6.57], [-2.7, 6.36, 9.29], [-4.87, 9.54, 10.25], [-0.58, 3.17, 9.3], [1.26, 6.39, 10.2], [-1.08, 9.64, 9.45], [3.35, 2.63, 9.44], [4.71, 6.02, 9.17], [2.66, 8.99, 10.07], [7.06, 2.84, 9.26], [-3.17, 7.78, 12.24], [-1.12, 5.39, 12.11], [-0.16, 8.49, 12.28], [1.04, 3.05, 12.12], [1.84, 6.21, 12.24], [2.72, 9.24, 12.2], [3.16, 0.93, 12.41], [4.07, 3.99, 12.68], [4.9, 7.12, 12.18], [0.18, 0.19, 12.28], [6.03, 1.74, 12.14], [7.02, 4.82, 12.02], [9.13, 2.4, 12.11], [-2.86, 5.97, 12.67], [-0.72, 3.61, 12.66], [0.18, 6.68, 12.79], [1.42, 1.39, 12.94], [2.32, 4.46, 12.7], [3.1, 7.49, 12.76], [-1.9, 8.99, 12.9], [4.4, 2.25, 12.94], [5.29, 5.31, 12.75], [-4.99, 8.27, 12.81], [1.07, 9.82, 12.83], [7.38, 3.01, 12.65], [9.7, 0.64, 12.72], [-2.87, 5.95, 14.58], [-0.73, 3.67, 14.58], [0.12, 6.72, 14.68], [1.45, 1.46, 14.78], [2.23, 4.47, 14.67], [3.19, 7.48, 14.67], [-1.99, 8.96, 14.75], [4.48, 2.16, 14.8], [5.41, 5.31, 14.68], [-5.01, 8.23, 14.7], [1.03, 9.76, 14.7], [7.49, 2.98, 14.58], [9.7, 0.71, 14.64], [-3.3, 7.69, 15.27], [-1.15, 5.43, 15.2], [-0.25, 8.48, 15.27], [1.0, 3.22, 15.28], [1.88, 6.21, 15.22], [2.77, 9.23, 15.25], [3.18, 0.94, 15.35], [4.04, 4.01, 15.07], [4.93, 7.01, 15.27], [0.14, 0.2, 15.3], [6.22, 1.73, 15.3], [7.1, 4.74, 15.23], [-2.04, 2.46, 15.2], [-3.3, 7.69, 17.16], [-1.14, 5.44, 17.09], [-0.27, 8.48, 17.14], [1.03, 3.21, 17.18], [1.91, 6.24, 17.11], [2.77, 9.24, 17.15], [3.19, 0.94, 17.22], [4.07, 3.99, 17.1], [4.93, 7.0, 17.17], [0.16, 0.2, 17.19], [6.24, 1.72, 17.18], [7.12, 4.71, 17.13], [-2.0, 2.46, 17.12], [-2.85, 5.95, 17.72], [-0.69, 3.71, 17.73], [0.17, 6.71, 17.63], [1.46, 1.46, 17.78], [2.34, 4.49, 17.7], [3.19, 7.49, 17.72], [-2.01, 8.95, 17.74], [4.48, 2.24, 17.71], [5.37, 5.23, 17.7], [-5.04, 8.22, 17.77], [1.03, 9.72, 17.73], [7.55, 2.96, 17.72], [9.71, 0.71, 17.76], [1.37, 0.03, 2.8], [-0.52, 3.27, 2.77], [-2.41, 6.58, 2.74], [5.11, 0.04, 2.77], [3.2, 3.26, 2.79], [1.36, 6.57, 2.69], [8.9, 0.03, 2.75], [6.97, 3.28, 2.84], [5.11, 6.57, 2.75], [-0.53, 1.11, 4.45], [-2.39, 4.39, 4.16], [-4.27, 7.66, 4.37], [3.2, 1.1, 4.47], [1.36, 4.38, 4.26], [-0.47, 7.63, 4.3], [6.99, 1.13, 4.35], [5.08, 4.39, 4.27], [3.24, 7.63, 4.28], [-2.31, 8.69, 5.88], [1.34, 2.16, 5.94], [-0.5, 5.44, 5.68], [1.43, 8.8, 5.74], [5.07, 2.16, 5.89], [3.22, 5.45, 5.69], [5.13, 8.77, 5.93], [8.87, 2.16, 5.84], [6.96, 5.5, 5.77], [-4.37, 9.76, 7.81], [-0.56, 3.41, 7.12], [-2.25, 6.51, 7.11], [-0.48, 9.71, 7.29], [3.18, 3.27, 7.26], [1.27, 4.4, 8.8], [3.18, 9.65, 7.53], [6.99, 3.35, 7.09], [5.12, 6.58, 7.1], [-0.7, 7.37, 8.88], [2.91, 0.8, 10.63], [1.93, 7.39, 8.38], [6.86, 0.61, 9.02], [5.15, 3.83, 8.78], [-4.7, 7.42, 9.0], [-0.86, 0.8, 9.2], [-2.48, 4.21, 8.7], [-2.98, 8.2, 10.48], [1.14, 2.38, 10.41], [-0.85, 5.32, 10.3], [0.46, 8.5, 10.59], [5.38, 1.87, 10.4], [4.72, 7.83, 10.49], [8.9, 2.25, 10.33], [6.9, 4.97, 10.18], [3.11, 4.77, 10.08]]}, "notes_on_the_results": {"doubts": ["At the interface a lone Si vacancy's lowest route passes through antisites in r²SCAN. Those weren't sought systematically beside the guest, so the guest's barrier may be too high, and its values don't compare with that vacancy's."]}, "run_times": ["search for forms and paths on the learned potential PET-MAD (211 atoms): 19,368 s on 16 vCPUs (AMD EPYC).", "r²SCAN relaxations of forms, paths and saddles in the DFT code, 17 runs (211 atoms): 22 to 214 s each on one H100.", "force constants on the learned potential PET-MAD, from which DFT's optimiser starts, 13 runs (211 atoms): 72 to 567 s each on 8 vCPUs (AMD EPYC, Intel Xeon).", "search for forms and paths on the learned potential PET-MAD, 12 runs (95 to 211 atoms): 4 to 3,344 s each on 8 vCPUs (AMD EPYC, Intel Xeon).", "r²SCAN single point, with a search for lower electronic states, in the DFT code, 8 runs (211 atoms): 67 to 87 s each on one H100.", "PBEsol stresses of the perfect crystal, for its lattice, in the DFT code (3 atoms): 6 s on 16 vCPUs (AMD EPYC).", "PBEsol single point, with a search for lower electronic states, in the DFT code, 3 runs (211 atoms): 24 to 30 s each on one H100.", "RPBE stresses of the perfect crystal, for its lattice, in the DFT code (3 atoms): 6 s on 16 vCPUs (AMD EPYC).", "RPBE single point, with a search for lower electronic states, in the DFT code, 3 runs (211 atoms): 26 to 32 s each on one H100.", "r²SCAN single point, with a search for lower electronic states, in the DFT code (212 atoms): 70 s on one H200.", "PBEsol single point, with a search for lower electronic states, in the DFT code (212 atoms): 24 s on one H200.", "RPBE single point, with a search for lower electronic states, in the DFT code (212 atoms): 23 s on one H200.", "r²SCAN relaxations of forms, paths and saddles in the DFT code, 4 runs (95 atoms): 262 to 724 s each on 8 vCPUs (AMD EPYC, Intel Xeon).", "r²SCAN single point, with a search for lower electronic states, in the DFT code, 4 runs (95 to 96 atoms): 340 to 771 s each on 8 vCPUs (AMD EPYC, AMD EPYC 9755, Intel Xeon).", "PBEsol single point, with a search for lower electronic states, in the DFT code, 4 runs (95 to 96 atoms): 219 to 331 s each on 8 vCPUs (AMD EPYC, AMD EPYC 9755).", "RPBE single point, with a search for lower electronic states, in the DFT code, 4 runs (95 to 96 atoms): 174 to 347 s each on 8 vCPUs (AMD EPYC, AMD EPYC 9755)."]}